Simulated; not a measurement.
{"formula": "Zn2Fe(PO4)2·4H2O", "space_group": "P2_1/c", "property": "orbital make-up of the electronic states", "method": {"name": "r²SCAN+U (U = 2.5 eV on Fe), with Löwdin's projections of the states", "program": "our DFT code", "known_error": "In our tests on eleven compounds of Cr to Ni, VASP's U, which acts on other orbitals than our DFT code's, gave the d states 1 to 9 points more of the valence edge, in one made the lowest empty state another band's, and moved the d states' centre up by up to 0.4 eV and the anion's p down by up to 0.6 in the five where those were compared, while another choice of orbitals often changes a share by 10 to 60% of itself."}, "notes": ["Our DFT code projects the states on free atoms' orbitals, made orthogonal by Löwdin's method, and our own script averages over energy, so counts and shares are approximate.", "A shell's centre is the mean energy of the middle 80% of its filled states, over all its element's atoms, and its marks are the means around their 10% and 90% points. Its count includes its share of the bonds, so a formally empty shell has one too.", "What a shell has below the lowest energy that is counted, as in the 2s bands of N, O and F, is left out, so its count can be short.", "In our tests against measurement (in arXiv:1505.05245 and arXiv:2007.11150), r²SCAN put the d states of Zn and Cd 1.6 to 3.2 eV too high.", "Energies are from the valence-band top, and states are counted down to −12 eV, or −17 for Zn 3d. A shell may have gaps between its marks, so its centre is a mean and needn't be a level. Weight in a distant band can pull a mark far out, and the centre too.", "The U lowers the filled states of the shell that it acts on and raises the empty ones, so these figures depend on its size.", "The shares of the highest filled and the lowest empty state are means over any states that are degenerate with them. Those within 0.3 eV can differ, since a flatter band nearby can outweigh that state.", "The remaining notes are on the crystal's structure and ground state.", "In our tests on oxides, the gap in r²SCAN with a U missed measured ones by 0.5 eV on average, and was about as often too wide as too narrow.", "r²SCAN+U can choose the wrong magnetic order, or give one to a crystal that really has none."], "caution": "Some of these results are doubtful; see the notes after them.", "values": {"filled_shells": {"Zn 3d": {"electrons_per_atom": 9.9, "centre_eV": -5.55, "lower_mark_eV": -7.2, "upper_mark_eV": -3.5}, "Fe 3d": {"electrons_per_atom": 6.2, "centre_eV": -3.04, "lower_mark_eV": -6.1, "upper_mark_eV": -0.2}, "H 1s": {"electrons_per_atom": 0.4, "centre_eV": -8.7, "lower_mark_eV": -9.8, "upper_mark_eV": -5.7}, "P 3p": {"electrons_per_atom": 1.0, "centre_eV": -6.64, "lower_mark_eV": -8.1, "upper_mark_eV": -3.9}, "O 2p": {"electrons_per_atom": 5.1, "centre_eV": -4.86, "lower_mark_eV": -8.8, "upper_mark_eV": -2.2}}, "shares_within_0.3_eV_of_the_valence_band_top_percent": {"Fe 3d": 97, "O 2p": 2, "H 1s": 1, "the rest": 1}, "shares_within_0.3_eV_of_the_conduction_band_bottom_percent": {"H 1s": 14, "O 2p": 4, "the rest": 81}, "shares_of_the_highest_filled_state_percent": {"Fe 3d": 96, "O 2p": 2, "H 1s": 1, "the rest": 1}, "shares_of_the_lowest_empty_state_percent": {"H 1s": 15, "O 2p": 2, "the rest": 82}, "other_spins_edge_below_the_valence_band_top_eV": 1.3, "other_spins_edge_above_the_conduction_band_bottom_eV": 0.07, "top_and_bottom_have_opposite_spins": true}, "structure": {"cell": {"a": 10.266, "b": 5.076, "c": 10.583, "beta": 120.8}, "sites": [["Zn", "4e", 0.5019, 0.1868, 0.1469], ["Fe", "2a", 0, 0, 0], ["H", "4e", 0.0481, 0.2077, 0.2986], ["H", "4e", 0.0593, 0.5444, 0.1632], ["H", "4e", 0.169, 0.6053, 0.9827], ["H", "4e", 0.2401, 0.6277, 0.468], ["P", "4e", 0.3105, 0.2077, 0.3106], ["O", "4e", 0.0164, 0.1872, 0.371], ["O", "4e", 0.1422, 0.2358, 0.1907], ["O", "4e", 0.185, 0.7104, 0.5107], ["O", "4e", 0.3378, 0.1328, 0.9459], ["O", "4e", 0.351, 0.5802, 0.8479], ["O", "4e", 0.4145, 0.1609, 0.759]], "relaxed_in": "r²SCAN+U (U = 2.5 eV on Fe)", "starting_structure": "a calculated one from the Materials Project"}, "ground_state": {"method": "r²SCAN+U", "program": "our DFT code", "energy_above_hull_meV_per_atom": 4, "magnetic_order": "ferromagnetic", "kind_of_order_is_decided_in_this_method": false}, "notes_on_the_results": {"notes": ["The rest of the states lies in shells that aren't named, such as most elements' outer s, or in no orbital, as between the atoms. At the conduction-band bottom it is so large that the named shells are a poor description. Most metals' empty p shells aren't projected on, so their neighbours' counts and shares take in part of that weight.", "The remaining notes are on the crystal's structure and ground state.", "The magnetic order is undecided, since the lowest states are too close to rank with confidence.", "The electrons with a U may settle in several states, and this is the lowest that a search found in this cell."]}, "run_times": {"this_property": ["Our DFT code, r²SCAN+U single point with density of states (50 atoms, 45 k-points, 396-point k-mesh for the density of states, spin-polarised): 5.7 min on 16 vCPUs (Intel Xeon)."]}}